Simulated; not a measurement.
{"formula": "KI", "space_group": "Fm-3m", "property": "the electronic permittivity and Born charges in a chosen functional, on the same structure", "method": {"name": "the electrons' response, starting from the crystal as relaxed in r²SCAN+rVV10", "program": "our DFT code", "settings": {"functional": "pbesol"}, "run_in": "PBEsol", "as_run": ["Our DFT code calculated the response to a field by perturbation theory in PBEsol, on the structure from r²SCAN+rVV10."], "by_quantity": ["birefringence: PBEsol, on the structure from r²SCAN+rVV10, of the electrons alone, at long wavelengths; in size", "electronic permittivity: PBEsol, on the structure from r²SCAN+rVV10", "refractive index: PBEsol, on the structure from r²SCAN+rVV10, of the electrons alone, at long wavelengths"], "in_general": "Perturbation theory in the chosen functional, with no U, gives the electrons' response to a uniform field, with local fields and exchange and correlation. The structure and magnetic order stay the ground state's, so a difference between functionals is the electrons' alone. Against about 20 crystals' measurements, the mean permittivity in PBEsol was typically 10% high, in r²SCAN 4% high and in HSE06 2% off, more at narrow gaps. Our DFT code, or in a repeat VASP, gives the permittivity and the Born charges, and our own scripts impose the crystal's symmetry and the charges' sum rule, and take square roots for the indices."}, "notes": ["Our DFT code calculated the response to a field by perturbation theory in PBEsol, on the structure from r²SCAN+rVV10."], "values": {"electronic_permittivity_in_PBEsol": 2.95, "refractive_index_in_PBEsol": 1.718, "birefringence_in_PBEsol": 0}, "structure": {"cell": {"a": 7.006}, "sites": [["K", "4a", 0, 0, 0], ["I", "4b", 0.5, 0.5, 0.5]], "relaxed_in": "r²SCAN+rVV10", "starting_structure": "a measured one from the Crystallography Open Database"}, "notes_on_the_results": {"notes": ["Electronic permittivity ε∞, with the ions held: 2.95. Well below the gap and above the vibrations, the mean gives a refractive index of 1.718.", "Born charges in e, as means over directions: K +1.13, I −1.13."]}, "run_times": {"this_calculation": ["Our DFT code, PBEsol single point (2 atoms, 5×5×5 k-mesh): 1 s on 4 vCPUs (Intel Xeon).", "Our DFT code, PBEsol DFPT permittivity and Born charges with their ground state (2 atoms, 5×5×5 k-mesh, 6×6×6 k-mesh for the field's response in a reduced basis): 11 s on 4 vCPUs (Intel Xeon).", "Together these used 48 vCPU-seconds."]}}